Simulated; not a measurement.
{"formula": "Rb2SrOs2O7", "space_group": "I4/mmm", "property": "relaxed structure and formation energy", "method": {"name": "r²SCAN", "program": "dft", "known_error": "On oxides and halides in our tests, it missed measured formation enthalpies by 0.07 eV per atom and volumes by 1% on average. Its competing phases and elements may have used any of our builds. Put on one zero, their energies agreed within 0.13 meV per atom in nine of ten, but about one magnetic run in fifty ended in another state."}, "notes": ["A learned potential took the relaxation's first steps, and DFT finished it. No distortion of lower symmetry was looked for, except any that an order of spins or orbitals brings, so the crystal may be unstable against one.", "The values with spin–orbit coupling rest on a further run, with no atom moved and the spins started along c. All the others leave it out.", "The hull is built from a list of measured and predicted phases of these elements, in the same method. Most of those were relaxed by a learned potential and then loosely by DFT, which in a few left the potential's cell as it was.", "In our tests the cohesive energies of 22 transition metals missed by 0.4 eV per atom on average, and a compound carries its elements' errors in proportion.", "A label such as O1 counts that element's sites, in the structure's order.", "The formation energy is relative to bcc Rb, fcc Sr (ferromagnetic in r²SCAN, unlike the real metal; the moments lower that metal by about 8 meV per Sr atom), hcp Os and O₂ molecules.", "Our list of phases has no other structure of this formula, so none was compared.", "Its gap is called direct or indirect in the zone of the magnetic cell, which is twice as large as the crystal's primitive cell and folds its bands.", "With spin–orbit coupling a gap in r²SCAN is usually too narrow, so it needn't be nearer the real one than the gap without.", "The magnetic orders were compared without spin–orbit coupling, which is strong on Os, and can change which is lowest.", "r²SCAN can choose the wrong magnetic order, or give one to a crystal that really has none."], "caution": "Some of these results are doubtful; see the notes after them.", "structure": {"cell": {"a": 3.92, "c": 22.241}, "sites": [["Rb", "4e", 0, 0, 0.1914], ["Sr", "2a", 0, 0, 0], ["Os", "4e", 0, 0, 0.4083], ["O", "2b", 0, 0, 0.5], ["O", "4e", 0, 0, 0.3246], ["O", "8g", 0, 0.5, 0.0854]], "relaxed_in": "r²SCAN", "before_relaxation": {"source": "a calculated one from the Open Quantum Materials Database", "space_group": "I4/mmm", "cell": {"a": 3.927, "c": 22.012}, "sites": [["Rb", "4e", 0, 0, 0.1921], ["Sr", "2a", 0, 0, 0], ["Os", "4e", 0, 0, 0.408], ["O", "2b", 0, 0, 0.5], ["O", "4e", 0, 0, 0.3225], ["O", "8g", 0, 0.5, 0.0863]]}}, "values": {"formation_energy_eV_per_atom": -1.735, "energy_above_hull_meV_per_atom": 12, "cohesive_energy_eV_per_atom": 5.02, "band_gap_eV": 0.67, "gap_is_direct": false, "least_direct_gap_eV": 0.97, "density_g_per_cm3": 7.3, "volume_Å3_per_atom": 14.24, "magnetic_order": "antiferromagnetic", "kind_of_order_is_decided_in_this_method": true, "net_moment_μB_per_formula_unit": 0.0, "formation_energy_with_spin_orbit_eV_per_atom": -1.74, "band_gap_with_spin_orbit_eV": 0.54, "dimensions_of_bonding": 3, "is_polar": false, "nearest_neighbours_Å": {"Os–O": 1.86, "Sr–O": 2.73, "Rb–O": 2.79}, "neighbours": {"Rb": "9 O (4 at 2.79, 1 at 2.96 and 4 at 3.07 Å)", "Sr": "12 O (8 at 2.73 and 4 at 2.77 Å) [SrO₁₂ cuboctahedron]", "Os": "6 O (1 at 1.86, 4 at 1.97 and 1 at 2.04 Å) [OsO₆ octahedron, angles 86 to 94°]", "O1": "2 Os at 2.04 Å (180° apart) and 4 Sr at 2.77 Å", "O2": "1 Os at 1.86 Å and 5 Rb (4 at 2.79 and 1 at 2.96 Å)", "O3": "2 Os at 1.97 Å (172° apart), 2 Sr at 2.73 Å and 2 Rb at 3.07 Å"}, "shortest_distances_of_other_pairs_Å": {"Sr–Os": 3.44, "Rb–Os": 3.55, "Rb–Rb": 3.81, "Sr–Sr": 3.92, "Os–Os": 3.92}, "lowest_mixture_of_other_formulas": [{"formula": "Rb2OsO4", "space_group": "Cmc2_1", "share_of_atoms": 0.583, "formation_energy_eV_per_atom": -1.563, "structure_is_from": "our own calculations"}, {"formula": "Sr2Os2O7", "space_group": "Imma", "share_of_atoms": 0.229, "formation_energy_eV_per_atom": -1.987, "structure_is_by_analogy": true}, {"formula": "Sr2OsO5", "space_group": "C2/m", "share_of_atoms": 0.167, "formation_energy_eV_per_atom": -2.281, "structure_is_from": "our own calculations"}, {"formula": "Os", "share_of_atoms": 0.021}], "energy_above_that_mixture_meV_per_atom": 12}, "notes_on_the_results": {"notes": ["Through its 12 O, Sr shares faces with 4 Sr and 8 Os, and corners with 4 Sr. Through its 6 O, Os shares faces with 4 Sr, and corners with 5 Os (Os–O–Os 172 to 180°). That count leaves out Rb.", "Without a U, the gap in r²SCAN of a compound with moments on an open d shell can be several times too narrow."]}, "run_times": {"relaxation_and_ground_state": ["The learned potential PET-MAD, first guess at the structure, which DFT may not use (12 atoms): 12 s on 4 vCPUs (AMD EPYC).", "r²SCAN single point, 7 runs: from 8 s (12 atoms, 144 k-points, light settings) to 25 s (24 atoms, 72 k-points, spin-polarised, light settings) on 4 vCPUs, summing to 98 s.", "r²SCAN single point, 6 runs (spin-polarised): from 8 s (24 atoms, 100 k-points, light settings) to 16 s (24 atoms, 189 k-points) on 16 vCPUs, summing to 61 s.", "r²SCAN relaxation, 3 runs (6 steps): from 6 s (12 atoms, 256 k-points) to 23 s (12 atoms, 256 k-points, spin-polarised) on 16 vCPUs (AMD EPYC), summing to 41 s.", "r²SCAN single point with band energies, 4 runs (24 atoms, spin-polarised): from 13 s (48 k-points, bands at 11 k-points) to 53 s (189 k-points, bands at 78 k-points) on 16 vCPUs, summing to 2.4 min.", "r²SCAN+SOC single point with band energies, 2 runs (24 atoms, 48 k-points): 24 s (bands at 11 k-points) and 43 s (with a search for the band edges over many further k-points) on 16 vCPUs (AMD EPYC).", "Together these used 91 vCPU-minutes."]}}